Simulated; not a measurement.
{"formula": "DyCoSn2", "space_group": "P-1", "property": "magnetic ground state among collinear orders", "method": {"name": "r²SCAN", "program": "our DFT code", "known_error": "On metals of V to Ni other than oxides and halides in our tests, it told rightly whether a magnet has a net moment or is an antiferromagnet in 82 of 96, made strong magnets' net moments 14% too large on average, and gave moments to 13 of 22 that have no magnetic order. Its competing phases and elements may have used any of our builds. Put on one zero, their energies agreed within 0.13 meV per atom in nine of ten, but about one magnetic run in fifty ended in another state."}, "notes": ["The moments are spins alone, and a site's is that within a sphere whose radius is about 0.4 of its atom's shortest bond.", "The values with spin–orbit coupling rest on a further run, with no atom moved and the spins started along c. All the others leave it out. That run, and the one without it on the same k-points, are VASP's in r²SCAN, since our DFT code can't add it with our PAW files that hold 4f electrons in the core. VASP's hold them there too.", "Dy is calculated as trivalent, with its 4f electrons held in the core, so their moment and levels are left out. Its PAW file is pslibrary's, regenerated with an added f projector that was set by agreement with VASP.", "r²SCAN puts the magnetic metals Cr, Fe and Co too low in energy beside many of their compounds, so one that has been made can seem unstable, most of all where that element is among its competing phases.", "Plain r²SCAN's moments in the antiferromagnetic metals that we tested were about right where the measured ones are large, but 1 to 2 μB too high where those are about 2 μB or less. Plain r²SCAN also gives moments, small or large, to many metals that have no magnetic order.", "The ground state's values with spin–orbit coupling are our DFT code's without it, plus the changes that VASP finds in r²SCAN, since our DFT code can't add it with our PAW files that hold 4f electrons in the core."], "caution": "Some of these results are doubtful; see the notes after them.", "values": {"magnetic_order_without_4f_moments": "antiferromagnetic", "kind_of_order_is_decided_in_this_method": true, "net_moment_without_4f_moments_μB_per_formula_unit": 0.0, "site_moments_without_4f_moments_μB": {"Co": [1.13, -1.13]}, "with_spin_orbit": {"sizes_of_spin_moments_without_4f_moments_μB": {"Co": 1.12}}, "without_it_on_the_same_k_points": {"sizes_of_spin_moments_without_4f_moments_μB": {"Co": 1.13}}, "list_of_orders": [{"order": "the ground state's order (spins opposed in half of the Co–Co pairs at 4.18 Å, all at 4.24 Å, none at 4.25 Å, all at 4.36 Å and half at 6.88 Å)", "energy_meV_per_magnetic_atom": -83}, {"order": "spins opposed in half of the Co–Co pairs at 4.18 Å, all at 4.24 Å, none at 4.25 Å, none at 4.36 Å and half at 6.88 Å (0.9 μB on Co)", "energy_meV_per_magnetic_atom": -18.7}, {"order": "spins opposed in all of the Co–Co pairs at 4.18 Å, none at 4.24 Å, none at 4.25 Å, all at 4.36 Å and none at 6.88 Å (0.8 μB on Co)", "energy_meV_per_magnetic_atom": -18.1}, {"order": "spins opposed in half of the Co–Co pairs at 4.18 Å, none at 4.24 Å, all at 4.25 Å, none at 4.36 Å and half at 6.88 Å (0.9 μB on Co)", "energy_meV_per_magnetic_atom": -18.1}, {"order": "no moments", "energy_meV_per_magnetic_atom": 0}]}, "structure": {"cell": {"a": 4.321, "b": 4.355, "c": 9.369, "alpha": 96.03, "beta": 90.09, "gamma": 90.33}, "sites": [["Dy", "2i", 0.2487, 0.2025, 0.242], ["Co", "2i", 0.2503, 0.2924, 0.655], ["Sn", "2i", 0.2502, 0.7537, 0.5001], ["Sn", "2i", 0.2505, 0.3233, 0.9194]], "relaxed_in": "r²SCAN", "starting_structure": "a calculated one from the Materials Project"}, "ground_state": {"method": "r²SCAN", "program": "our DFT code", "energy_above_hull_meV_per_atom": 92}, "notes_on_the_results": {"notes": ["By their coarse meshes of k-points, the list's energies can be several meV off.", "The crystal's structure is within 0.1 Å of space group P2_1/m.", "The crystal's relaxation began in space group Cmcm with 8 atoms in the primitive cell, and didn't keep that symmetry.", "Another structure of this formula, one from Alexandria in space group Cmcm, lies 19 meV per atom below the crystal.", "Spins are opposed in half of the Co–Co pairs at 4.18 Å and in all at 4.24 Å. The spins form (111) layers 1.1 to 1.7 Å apart, two up and two down. Only some starts reach its moments, and DFT often gives such a metal moments that the real one lacks, so this one's may not be real.", "This is the lowest state found from 26 collinear starts. The list's distances and energies, per Co, are from rougher runs with fewer k-points, on one structure close to the final one. With the two compared states relaxed and with the full k-points, this state lies 63 meV per Co below the state without moments. The list leaves out further states, from −12.0 up.", "The state without moments gains 68 meV per Co by a distortion that changes the crystal's symmetry, to which an opposed order led, and the comparison allows for that."]}}